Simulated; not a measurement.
{"title": "Ligand's removal by adsorbed hydrogen, on bare W(110): first MeOH dissociates at a bond to H; and in this step the two parts join again and leave", "sort": "ligand's removal by adsorbed hydrogen", "process": "Steps of this sort occur in the reducing step of a metal's deposition. These molecules and this surface are one of many combinations that were calculated for comparison, and need not be a working process.", "equation": "OMe* + H* → MeOH", "notation": "A star marks what is bound to the surface.", "surface": "bare W(110), carrying the product of MeOH → OMe* + H*", "molecules": ["MeOH, methanol"], "series": [{"series": "on several surfaces: first MeOH dissociates at a bond to H; and in this step the two parts join again and leave", "what_changes": "the surface", "here": "bare W(110)"}, {"series": "on bare W(110): first HL dissociates at a bond to H; and in this step the two parts join again and leave", "what_changes": "the ligand L", "here": "OMe"}], "method": {"slab": "The slab was cut from the bulk crystal, with 4 atomic layers. The lowest 2 are held at the bulk's places. The cell has r²SCAN+rVV10's own lattice constants. For this record DFT relaxed all but the 32 held atoms of the slab's 70 (W₆₄CH₄O), in a periodic cell of 10.95 by 10.95 Å at 109° (1.13 nm²) that is 22.5 Å high.", "dft": "Plane-wave PAW DFT in our DFT code, with a cutoff of 540 eV (around which the plane waves fade out), a 3×3 mesh of k-points centred on Γ, Gaussian smearing of 0.2 eV and a dipole correction. Each gas is one molecule in a box, at the same cutoff. Structures were converged on r²SCAN+rVV10's own forces, to 0.03 eV/Å unless a doubt says otherwise, by our optimiser, in which a learned potential only chooses the next point. Each energy is then a single point with a search for lower electronic states, magnetic ones included. The values in rev-vdW-DF2 and RPBE are such single points on r²SCAN+rVV10's structures, and not those methods' own minima or saddles. RPBE has no dispersion term, so can put a state that dispersion binds, as it does a large adsorbed molecule, far too high.", "search": "Paths were searched with the potential PET-MAD (PET-MAD-S 1.6, learned from r²SCAN without spin), with D3(BJ) added. From 1 choice of reacting atoms it relaxed 191 poses with the bonds half made, tried to climb from 3 of them to saddles, and drove the bonds from 20 other starts, and found 23 paths, repeats included. A second learned potential made 118 further searches for saddles. 3 of the lowest paths were then tried in DFT. The record gives one that runs downhill from the gas if there is one, and otherwise the lowest, preferring those without side reactions. Each saddle has a negative curvature in DFT, and was followed down on both sides. A lower path, or another reaction altogether, may exist.", "zero_point_terms": "They are harmonic, from the vibrations of 11 atoms at and around the reacting bonds, with all the others held. Each is for r²SCAN+rVV10's own states, and needn't suit a method whose value is between others.", "warnings": "The optimiser's points go through the program's interface for dynamics, which can warn of a trajectory's energy whenever the search jumps to an unrelated structure. A real change of electronic state at a given structure shows against its single point, and is then listed as a doubt."}, "known_errors": ["Too few measurements were found to check this sort of step. Against the barrier to H₂'s desorption from Cu(111), derived from experiments, r²SCAN+rVV10 was 0.10 eV too high (11% of its size). On the same structures the error was 0.01 eV (1%) in rev-vdW-DF2, 0.01 eV (1%) in RPBE.", "In 97 random steps of this kind, searched with one potential, a second search with twice the tries found a path more than 0.1 eV lower, or one with no barrier, in 16, where barriers averaged 0.9 eV. Three slower ones hadn't ended, and neither search can find a mechanism that wasn't among its routes.", "On our structures, mostly of non-metals, VASP's single points repeated 133 of r²SCAN+rVV10's barriers to 0.008 eV on average (1% of their mean size), and 159 reaction energies to 0.012 eV (1%). A finer k-mesh moved such values by under 0.01 eV on average (under 1%), and by 0.17 eV at most.", "Energies are electronic ones, extrapolated to no smearing, with no zero-point, thermal or entropy terms and no spin–orbit coupling. They hold for this slab and coverage, and the slab's size wasn't varied for this case."], "reacting_bonds": {"site_and_mechanism": "from neighbouring sites", "bonds_to_form": ["H70–O66"], "bonds_free_to_break_or_stay": ["H70–W52", "H70–W63", "H70–W64", "O66–W49", "O66–W52", "O66–W53"]}, "outcome": "One saddle was found on the path. The path's largest rise is from the surface before the step to the products apart.", "values": [{"quantity": "barrier", "definition": "The energy of the saddle less that of the surface before the step.", "eV": {"r²SCAN+rVV10": 1.96, "rev-vdW-DF2": 1.78, "RPBE": 1.65}, "agreement": "The slab's 2 methods with dispersion span 0.18 eV, or 9% of r²SCAN+rVV10's value.", "zero_point_term_to_add_eV": {"r²SCAN+rVV10": -0.06}}, {"quantity": "reverse barrier", "definition": "The energy of the saddle less that of the path's end.", "eV": {"r²SCAN+rVV10": 0.2, "rev-vdW-DF2": 0.19, "RPBE": 0.25}, "agreement": "The slab's 2 methods with dispersion span 0.01 eV, or 5% of r²SCAN+rVV10's value.", "zero_point_term_to_add_eV": {"r²SCAN+rVV10": -0.18}}, {"quantity": "largest rise", "definition": "Each method's own largest rise from one state to a later one, between the reactants and the products, among the states that it calculated. In r²SCAN+rVV10 it's from the surface before the step to the products apart.", "eV": {"r²SCAN+rVV10": 2.69, "rev-vdW-DF2": 2.35, "RPBE": 1.65}, "agreement": "The slab's 2 methods with dispersion span 0.34 eV, or 13% of r²SCAN+rVV10's value.", "zero_point_term_to_add_eV": {"r²SCAN+rVV10": 0.07}}, {"quantity": "reaction energy", "definition": "The energy of the products apart less that of the surface before the step. It's negative where the step releases energy. The surface after was relaxed from this path's end, and may not be in its lowest form.", "eV": {"r²SCAN+rVV10": 2.69, "rev-vdW-DF2": 2.35, "RPBE": 1.49}, "agreement": "The slab's 2 methods with dispersion agree on the sign, and span 0.34 eV, or 13% of r²SCAN+rVV10's value. RPBE, without dispersion, has the same sign as r²SCAN+rVV10.", "zero_point_term_to_add_eV": {"r²SCAN+rVV10": 0.07}}, {"quantity": "reaction energy before anything leaves", "definition": "The energy of the path's end less that of the surface before the step.", "eV": {"r²SCAN+rVV10": 1.76, "rev-vdW-DF2": 1.59, "RPBE": 1.4}, "agreement": "The slab's 2 methods with dispersion agree on the sign, and span 0.17 eV, or 10% of r²SCAN+rVV10's value. RPBE, without dispersion, has the same sign as r²SCAN+rVV10.", "zero_point_term_to_add_eV": {"r²SCAN+rVV10": 0.12}}, {"quantity": "desorption energy of what leaves", "definition": "The energy of the products apart less that of the path's end. It includes the surface's relaxation afterwards, and no barrier to it was searched for.", "eV": {"r²SCAN+rVV10": 0.93, "rev-vdW-DF2": 0.76, "RPBE": 0.08}, "agreement": "The slab's 2 methods with dispersion agree on the sign, and span 0.17 eV, or 18% of r²SCAN+rVV10's value. RPBE, without dispersion, has the same sign as r²SCAN+rVV10.", "zero_point_term_to_add_eV": {"r²SCAN+rVV10": -0.05}}], "rate_constants": {"about": "log₁₀ of rates in s⁻¹ over one saddle at one site, by harmonic transition-state theory. Each takes its method's energies, and r²SCAN+rVV10's quantum vibrations of the atoms that the zero-point terms cover, with those under 50 cm⁻¹ raised to that. The spread is that of the methods with dispersion. It isn't the whole error, since tunnelling, other paths, anharmonic motion and the other atoms' entropy are left out. None is given where a barrier is too low for the theory, or from a molecule that the method binds by under 3kT. They haven't been checked against measurements, and aren't rates of growth or etching.", "tables": [{"of": "From the surface before the step over the saddle. The products lie above this saddle, so the whole step can be far slower.", "rates": [{"celsius": 100, "log10_per_second": {"r²SCAN+rVV10": -12.5, "rev-vdW-DF2": -10.2, "RPBE": -8.5}, "spread_in_decades": 2.3}, {"celsius": 200, "log10_per_second": {"r²SCAN+rVV10": -7.0, "rev-vdW-DF2": -5.2, "RPBE": -3.8}, "spread_in_decades": 1.8}, {"celsius": 300, "log10_per_second": {"r²SCAN+rVV10": -3.4, "rev-vdW-DF2": -1.9, "RPBE": -0.8}, "spread_in_decades": 1.5}, {"celsius": 400, "log10_per_second": {"r²SCAN+rVV10": -0.9, "rev-vdW-DF2": 0.4, "RPBE": 1.4}, "spread_in_decades": 1.3}]}]}, "notes": ["A separate search over sites and conformers found no product of this equation alone that lies more than 0.05 eV below this path's."], "states": {"about": "All of these are r²SCAN+rVV10's, unless a key names another method. An atom's number is its place in the cell, and a bonded neighbour is any atom within about 1.3 times the sum of the covalent radii, which at a saddle can be a mere contact. Energies count from the surface before the step, with any arriving gas far away. An imaginary wavenumber is from DFT's curvature along a direction that the optimiser's model gave, so its size is a lower limit. Stiff vibrations are the harmonic ones above 1300 cm⁻¹, of the atoms around the reacting bonds alone. Where a molecule has no bound empty level, its LUMO is a state of its box. A d band's centre is taken from 10 eV below the Fermi level to 5 eV above. The dipole is the whole cell's, and is positive where its positive end is on top.", "in_order": [{"state": "the surface before the step", "is": "a minimum", "energy_eV": 0.0, "lengths_Å": {"H70–O66": 3.16, "H70–W52": 2.04, "H70–W63": 2.06, "H70–W64": 1.92, "O66–W49": 2.11, "O66–W52": 2.23, "O66–W53": 2.22}, "stiff_vibrations_per_cm": [1452, 1473, 1477, 3020, 3110, 3114], "bonded_neighbours_Å": {"W49": "O66 2.11, 10 W at 2.66 to 3.17", "W52": "H70 2.04, O66 2.23, 10 W at 2.70 to 3.18", "W53": "O66 2.22, 10 W at 2.69 to 3.17", "W63": "H70 2.06, 10 W at 2.68 to 3.17", "W64": "H70 1.92, 10 W at 2.67 to 3.17", "O66": "C65 1.44, W49 2.11, W53 2.22, W52 2.23", "H70": "W64 1.92, W52 2.04, W63 2.06"}, "bader_charges_e": {"W49": 0.22, "W52": 0.29, "W53": 0.15, "W63": 0.08, "W64": 0.12, "O66": -1.24, "H70": -0.5}, "work_function_eV": 4.4, "d_band_centres_from_the_fermi_level_eV": {"W49": -0.25, "W52": -0.46, "W53": -0.32, "W63": -0.35, "W64": -0.38}, "dipole_e_Å": 0.42}, {"state": "the path's start", "is": "a minimum", "energy_eV": 0.01, "lengths_Å": {"H70–O66": 2.76, "H70–W52": 3.17, "H70–W63": 4.42, "H70–W64": 2.04, "O66–W49": 2.11, "O66–W52": 2.23, "O66–W53": 2.22}, "other_bonds_since_the_reactants": "W49–H70 and W61–H70 formed"}, {"state": "the saddle", "is": "a saddle", "energy_eV": 1.96, "lengths_Å": {"H70–O66": 1.17, "H70–W52": 2.83, "H70–W63": 4.28, "H70–W64": 2.31, "O66–W49": 2.28, "O66–W52": 2.26, "O66–W53": 3.52}, "angles_deg": {"W52–H70–O66": 50, "W63–H70–O66": 83, "W64–H70–O66": 113, "W49–O66–H70": 71, "W52–O66–H70": 107, "W53–O66–H70": 123}, "imaginary_wavenumber_per_cm": 1113, "stiff_vibrations_per_cm": [1378, 1451, 1468, 1483, 3030, 3123, 3133], "bonded_neighbours_Å": {"W49": "O66 2.28, 10 W at 2.69 to 3.25", "W52": "O66 2.26, 10 W at 2.70 to 3.19", "W53": "10 W at 2.64 to 3.19", "W63": "10 W at 2.67 to 3.19", "W64": "10 W at 2.63 to 3.25", "O66": "H70 1.17, C65 1.45, W52 2.26, W49 2.28", "H70": "O66 1.17"}, "bader_charges_e": {"W49": 0.12, "W52": 0.16, "W53": -0.09, "W63": -0.07, "W64": -0.06, "O66": -1.18, "H70": 0.26}, "work_function_eV": 4.36, "dipole_e_Å": 0.45}, {"state": "the path's end", "is": "a minimum", "energy_eV": 1.76, "lengths_Å": {"H70–O66": 0.98, "H70–W52": 2.88, "H70–W63": 4.33, "H70–W64": 2.86, "O66–W49": 2.36, "O66–W52": 2.41, "O66–W53": 3.41}, "stiff_vibrations_per_cm": [1439, 1471, 1478, 3040, 3134, 3147, 3476], "bonded_neighbours_Å": {"W49": "O66 2.36, 10 W at 2.70 to 3.21", "W52": "O66 2.41, 10 W at 2.70 to 3.19", "W53": "10 W at 2.63 to 3.19", "W63": "10 W at 2.68 to 3.18", "W64": "10 W at 2.62 to 3.21", "O66": "H70 0.98, C65 1.46, W49 2.36, W52 2.41", "H70": "O66 0.98"}, "bader_charges_e": {"W49": 0.08, "W52": 0.08, "W53": -0.09, "W63": -0.07, "W64": -0.14, "O66": -1.21, "H70": 0.59}, "work_function_eV": 4.12, "dipole_e_Å": 0.6}, {"state": "the surface after the step", "is": "a minimum", "bonded_neighbours_Å": {"W49": "10 W at 2.68 to 3.16", "W52": "10 W at 2.68 to 3.16", "W53": "10 W at 2.68 to 3.16", "W63": "10 W at 2.68 to 3.16", "W64": "10 W at 2.68 to 3.16"}, "bader_charges_e": {"W49": -0.06, "W52": -0.06, "W53": -0.06, "W63": -0.06, "W64": -0.06}, "work_function_eV": 4.99, "dipole_e_Å": 0.06}, {"state": "the leaving gas", "is": "a molecule of CH₄O", "lengths_Å": {"H70–O66": 0.96}, "stiff_vibrations_per_cm": [1376, 1474, 1495, 1508, 2990, 3036, 3114, 3831], "bonded_neighbours_Å": {"O66": "H70 0.96, C65 1.42", "H70": "O66 0.96"}, "bader_charges_e": {"O66": -1.11, "H70": 0.56}, "homo_lumo_gap_eV": {"r²SCAN+rVV10": 6.43}}]}, "structures": {"about": "Positions in Å of the reacting groups and the atoms that hold them, with the vacuum along +z. The slab is periodic in its plane, so two bonded atoms may be printed a cell apart. The minima and saddles are r²SCAN+rVV10's.", "the path's start": "W49 3.61 5.21 12.67; W52 4.61 2.54 12.68; W53 6.41 5.14 12.68; W61 0.91 5.16 12.65; W63 2.76 0.01 12.64; W64 1.83 2.56 12.65; C65 4.86 4.29 15.50; O66 4.90 4.27 14.06; H67 3.93 3.83 15.83; H68 5.72 3.73 15.87; H69 4.91 5.33 15.83; H70 2.15 4.24 13.76", "the saddle": "W49 3.65 5.19 12.66; W52 4.59 2.57 12.70; W53 6.42 5.19 12.62; W61 0.92 5.12 12.67; W63 2.73 -0.01 12.64; W64 1.77 2.54 12.61; C65 4.28 4.02 15.77; O66 3.76 3.76 14.43; H67 4.18 3.10 16.35; H68 5.32 4.30 15.67; H69 3.70 4.83 16.20; H70 2.63 3.97 14.19", "the path's end": "W49 3.63 5.17 12.68; W52 4.59 2.58 12.69; W53 6.42 5.19 12.60; W61 0.91 5.14 12.65; W63 2.73 -0.01 12.65; W64 1.78 2.55 12.60; C65 4.82 4.17 15.81; O66 4.01 3.88 14.63; H67 4.81 3.30 16.46; H68 5.83 4.37 15.44; H69 4.41 5.05 16.31; H70 3.08 3.69 14.88"}, "run_times": ["search for the lowest product with the learned potential PET-MAD and D3(BJ), 2 runs (70 atoms): 67 to 316 s each on 16 vCPUs (AMD EPYC, Intel Xeon).", "first guesses at the step's saddles with the learned potential PET-MAD and D3(BJ), 2 runs (70 atoms): 208 to 418 s each on 16 vCPUs (AMD EPYC).", "relaxations with a learned potential, and not DFT, 2 runs (64 to 70 atoms): 4 to 31 s each on one shared H100.", "checks of the proposed structures with the learned potential PET-MAD and D3(BJ), 3 runs (70 atoms): 19 to 68 s each on 8 vCPUs (AMD EPYC).", "r²SCAN+rVV10 relaxation in our DFT code, with the learned potential PET-MAD choosing the steps, 9 runs (64 to 70 atoms): 115 to 701 s each on 16 vCPUs (AMD EPYC, Intel Xeon).", "r²SCAN+rVV10 single point in our DFT code, with a search for lower electronic states, 12 runs (64 to 70 atoms): 537 to 1,802 s each on 16 vCPUs (AMD EPYC, Intel Xeon).", "r²SCAN+rVV10 relaxation of a molecule in our DFT code, with the learned potential PET-MAD choosing the steps, 2 runs (6 atoms): 16 to 20 s each on 8 vCPUs (AMD EPYC).", "r²SCAN+rVV10 single point of a molecule in our DFT code, with a search for lower electronic states, 2 runs (6 atoms): 18 to 22 s each on 8 vCPUs (AMD EPYC).", "search for the step's paths with the learned potential PET-MAD and D3(BJ) (70 atoms): 802 s on 16 vCPUs (AMD EPYC).", "searches for saddles and their ends with a learned potential, and not DFT, 3 runs (70 atoms): 4 to 289 s each on one shared H100.", "turning groups about their bonds, with no energies: 2 s on 4 vCPUs (Intel Xeon).", "r²SCAN+rVV10 search for saddles and their ends in our DFT code, with the learned potential PET-MAD choosing the steps (70 atoms): 2,598 s on 16 vCPUs (Intel Xeon).", "rev-vdW-DF2 single point of a molecule in our DFT code, with a search for lower electronic states (6 atoms): 13 s on 8 vCPUs (AMD EPYC).", "RPBE single point of a molecule in our DFT code, with a search for lower electronic states (6 atoms): 7 s on 8 vCPUs (AMD EPYC).", "rev-vdW-DF2 single point in our DFT code, with a search for lower electronic states (70 atoms): 551 s on 16 vCPUs (Intel Xeon).", "RPBE single point in our DFT code, with a search for lower electronic states (70 atoms): 398 s on 16 vCPUs (Intel Xeon).", "rev-vdW-DF2 single points on 3 structures in our DFT code, with a search for lower electronic states (70 atoms): 1,673 s on 16 vCPUs (Intel Xeon).", "RPBE single points on 3 structures in our DFT code, with a search for lower electronic states (70 atoms): 2,183 s on 16 vCPUs (Intel Xeon).", "r²SCAN+rVV10 force constants by finite differences in our DFT code, 4 runs (64 to 70 atoms): 1,866 to 6,091 s each on 16 vCPUs (Intel Xeon).", "r²SCAN+rVV10 force constants by finite differences in our DFT code (6 atoms): 66 s on 8 vCPUs (AMD EPYC)."]}